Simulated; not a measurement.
{"formula": "CaCd4F10", "space_group": "I4/mmm", "property": "Bader charges", "method": {"name": "r²SCAN, with Bader's analysis of the density", "program": "our DFT code", "known_error": "In our tests on over 100 crystals, our DFT code's and VASP's mean charges of an element differed by 0.01 e in the median, and by about 0.3 e at most, in perchlorates, where our DFT code's match a calculation with all the electrons."}, "notes": ["A Bader charge is not an oxidation state: in a salt it's usually smaller, and in an alloy it also counts how the atoms share the space.", "Our own script averages the atoms' charges, and gives any maximum of the density on a bond between two like atoms of a non-metal or metalloid to those atoms.", "The remaining notes are on the crystal's structure and ground state.", "The gap of a halide in r²SCAN is typically 25 to 35% too narrow, by our tests."], "structure": {"cell": {"a": 3.818, "c": 26.994}, "sites": [["Ca", "2a", 0, 0, 0], ["Cd", "4e", 0, 0, 0.2002], ["Cd", "4e", 0, 0, 0.3994], ["F", "4d", 0, 0.5, 0.25], ["F", "8g", 0, 0.5, 0.0504], ["F", "8g", 0, 0.5, 0.1503]], "relaxed_in": "r²SCAN", "starting_structure": "a calculated one from the Alexandria database"}, "values": {"mean_charges_e": {"Ca": 1.69, "Cd": 1.53, "F": -0.78}, "mean_basin_volumes_Å3": {"Ca": 11.2, "Cd": 13.7, "F": 13.1}}, "ground_state": {"method": "r²SCAN", "program": "our DFT code", "energy_above_hull_meV_per_atom": 1, "magnetic_order": "none"}, "run_times": {"this_property": ["Our DFT code, r²SCAN single point with Bader charges (15 atoms, 200 k-points): 18 s on 4 vCPUs (Intel Xeon)."]}}